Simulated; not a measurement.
{"formula": "Zr2CoCuGe2", "space_group": "P3m1", "property": "electric field gradients and quadrupole couplings", "method": {"name": "r²SCAN", "program": "dft", "known_error": "In our tests on 74 crystals, 83 quadrupole couplings of various elements lay typically 10% from the measured ones, and within 25% four times in five, though small ones can be far off."}, "notes": ["The gradients are for atoms at rest. Vzz is the tensor's principal value of largest size. A coupling is the size of eQVzz/h, for the isotope's tabulated quadrupole moment Q (Stone, IAEA, INDC(NDS)-0833, 2021). A site's number counts its element's sites in the structure's order.", "The remaining notes are on the crystal's structure and ground state.", "r²SCAN puts the magnetic metals Cr, Fe and Co too low in energy beside many of their compounds, so one that has been made can seem unstable, most of all where that element is among its competing phases."], "caution": "The crystal's structure or ground state is in some doubt; see the notes after the results.", "structure": {"cell": {"a": 4.109, "c": 6.583}, "sites": [["Zr", "1a", 0, 0, 0], ["Zr", "1a", 0, 0, 0.4824], ["Co", "1b", "1/3", "2/3", 0.155], ["Cu", "1c", "2/3", "1/3", 0.6763], ["Ge", "1b", "1/3", "2/3", 0.7625], ["Ge", "1c", "2/3", "1/3", 0.25]], "relaxed_in": "r²SCAN", "starting_structure": "a calculated one, made by putting other elements into a structure from the Materials Project or the Crystallography Open Database and relaxing it with the learned potential PET-OMat"}, "values": {"sites": {"Zr1": {"Vzz_1e21_V_per_m2": -1.31, "asymmetry": 0.0, "isotope": "91Zr", "quadrupole_coupling_size_MHz": 5.57, "highest_NQR_line_MHz": 1.67}, "Zr2": {"Vzz_1e21_V_per_m2": -4.77, "asymmetry": 0.0, "isotope": "91Zr", "quadrupole_coupling_size_MHz": 20.3, "highest_NQR_line_MHz": 6.09}, "Co": {"Vzz_1e21_V_per_m2": 1.13, "asymmetry": 0.0, "isotope": "59Co", "quadrupole_coupling_size_MHz": 11.5, "highest_NQR_line_MHz": 2.46}, "Cu": {"Vzz_1e21_V_per_m2": 1.7, "asymmetry": 0.0, "Vzz_axis": "along c", "isotope": "63Cu", "quadrupole_coupling_size_MHz": 9.03, "highest_NQR_line_MHz": 4.51}, "Ge1": {"Vzz_1e21_V_per_m2": 3.09, "asymmetry": 0.0, "isotope": "73Ge", "quadrupole_coupling_size_MHz": 14.7, "highest_NQR_line_MHz": 2.44}, "Ge2": {"Vzz_1e21_V_per_m2": 9.11, "asymmetry": 0.0, "isotope": "73Ge", "quadrupole_coupling_size_MHz": 43.2, "highest_NQR_line_MHz": 7.19}}}, "ground_state": {"method": "r²SCAN", "program": "dft", "energy_above_hull_meV_per_atom": 14, "magnetic_order": "none"}, "notes_on_the_results": {"notes": ["By Löwdin's projections, Cu's d orbitals hold 9.67 electrons, and dxy + dx²−y² − (dxz + dyz)/2 − dz² is −0.05, with z along the axis of Vzz. These counts move charge from anions to cations, so they compare only between sites with like neighbours, and to about 0.03 electron. A positive imbalance makes Vzz more positive, but uneven p orbitals, which aren't counted, often outweigh it.", "At Zr1, Zr2, Co, Ge1 and Ge2, a coarser mesh of k-points may change the gradient by up to a quarter, or by 0.04 × 10²¹ V/m² where it is small.", "The remaining notes are on the crystal's structure and ground state.", "The ground state's bands, in r²SCAN, touch or overlap only slightly, and that functional can close a real gap."]}, "run_times": {"this_property": ["r²SCAN single point with electric field gradients (6 atoms, 5,200 k-points): 33 s on 16 vCPUs (AMD EPYC).", "r²SCAN single point with electric field gradients (6 atoms, 2,304 k-points): 58 s on 4 vCPUs (AMD EPYC).", "r²SCAN single point (6 atoms, 1,125 k-points): 38 s on 4 vCPUs (AMD EPYC).", "Together these used 15 vCPU-minutes."]}}